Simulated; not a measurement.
{"formula": "Co4Ni7Cu", "space_group": "P-3m1", "property": "relaxed structure and formation energy", "method": {"name": "r²SCAN", "program": "dft", "known_error": "On magnetic metals in our tests, it missed measured formation enthalpies by 0.08 eV per atom and volumes by 2% on average. Its competing phases and elements may have used any of our builds. Put on one zero, their energies agreed within 0.13 meV per atom in nine of ten, but about one magnetic run in fifty ended in another state."}, "notes": ["A learned potential took the relaxation's first steps, and DFT finished it. No distortion of lower symmetry was looked for, except any that an order of spins or orbitals brings, so the crystal may be unstable against one.", "The hull is built from a list of measured and predicted phases of these elements, in the same method. Most of those were relaxed by a learned potential and then loosely by DFT, which in a few left the potential's cell as it was.", "In our tests the cohesive energies of 22 transition metals missed by 0.4 eV per atom on average, and a compound carries its elements' errors in proportion.", "The states at the Fermi level are averaged over about 0.1 eV.", "A label such as Co1 counts that element's sites, in the structure's order.", "The formation energy is relative to ferromagnetic fcc Co (lower in r²SCAN than its usual form), ferromagnetic fcc Ni and fcc Cu.", "Our list of phases has no other structure of this formula, so none was compared.", "r²SCAN puts the magnetic metals Cr, Fe and Co too low in energy beside many of their compounds, so one that has been made can seem unstable, most of all where that element is among its competing phases. In our tests, the formation energies of CoSb, Co₂P, Zr₂Co, HfCo₂, FeGe, FeSi and Cr₃Si lay about 0.1 to 0.2 eV per atom above measured ones, but those of Pt's alloys with Cr or Fe (CrPt₃, FePt, FePt₃ and Fe₃Pt) lay about as far below.", "r²SCAN can give a metal moments that are too large, or that the real one lacks, and can choose the wrong order."], "caution": "Some of these results are doubtful; see the notes after them.", "values": {"formation_energy_eV_per_atom": 0.012, "energy_above_hull_meV_per_atom": 29, "cohesive_energy_eV_per_atom": 4.6, "band_gap_eV": 0.0, "states_at_fermi_level_per_eV_per_atom": 0.93, "unenhanced_sommerfeld_coefficient_mJ_per_K2_per_mol_of_atoms": 2.2, "density_g_per_cm3": 9.24, "volume_Å3_per_atom": 10.64, "magnetic_order": "ferromagnetic", "kind_of_order_is_decided_in_this_method": false, "net_moment_μB_per_formula_unit": 12.34, "dimensions_of_bonding": 3, "is_polar": false, "nearest_neighbours_Å": {"Co–Co": 2.46, "Co–Ni": 2.46, "Cu–Cu": 2.46, "Ni–Ni": 2.46}, "neighbours": {"Co1 and Co2": "6 Co at 2.46 Å and 6 Ni at 2.46 to 2.48 Å [cuboctahedron]", "Ni1": "6 Ni at 2.46 Å and 6 Co at 2.48 Å [cuboctahedron]", "Ni2 and Ni4": "9 Ni at 2.46 to 2.48 Å and 3 Co at 2.47 Å [cuboctahedron]", "Ni3": "3 Co at 2.46 Å, 6 Ni at 2.46 Å and 3 Cu at 2.52 Å [cuboctahedron]", "Cu": "6 Cu at 2.46 Å and 6 Ni at 2.52 Å [cuboctahedron]"}, "lowest_mixture_of_other_formulas": [{"formula": "CoNi", "space_group": "Pmma", "share_of_atoms": 0.595, "formation_energy_eV_per_atom": -0.024, "structure_is_from": "our own calculations"}, {"formula": "CoNi8", "space_group": "I4/mmm", "share_of_atoms": 0.321, "formation_energy_eV_per_atom": -0.007, "structure_is_from": "Alexandria"}, {"formula": "Cu", "share_of_atoms": 0.083}], "energy_above_that_mixture_meV_per_atom": 29}, "structure": {"cell": {"a": 2.458, "c": 24.39}, "sites": [["Co", "2d", "1/3", "2/3", 0.0833], ["Co", "2d", "1/3", "2/3", 0.3324], ["Ni", "1a", 0, 0, 0], ["Ni", "2c", 0, 0, 0.2495], ["Ni", "2d", "1/3", "2/3", 0.5853], ["Ni", "2d", "1/3", "2/3", 0.8339], ["Cu", "1b", 0, 0, 0.5]], "relaxed_in": "r²SCAN", "before_relaxation": {"source": "a calculated one from the Alexandria database", "space_group": "P-3m1", "cell": {"a": 2.489, "c": 24.543}, "sites": [["Co", "2d", "1/3", "2/3", 0.0832], ["Co", "2d", "1/3", "2/3", 0.3321], ["Ni", "1a", 0, 0, 0], ["Ni", "2c", 0, 0, 0.2496], ["Ni", "2d", "1/3", "2/3", 0.5858], ["Ni", "2d", "1/3", "2/3", 0.8343], ["Cu", "1b", 0, 0, 0.5]]}}, "notes_on_the_results": {"notes": ["The relaxed crystal is itself among the listed phases, one from Alexandria.", "The magnetic order is undecided, since the lowest states are too close to rank with confidence."]}, "run_times": {"relaxation_and_ground_state": ["The learned potential PET-OMat, first guess at the structure, which DFT may not use (12 atoms): 9 s on 4 vCPUs (Intel Xeon).", "r²SCAN single point, 2 runs (12 atoms, spin-polarised): 11 s (81 k-points) and 1.8 min (800 k-points) on 4 vCPUs.", "r²SCAN relaxation (12 atoms, 441 k-points, spin-polarised, 6 steps): 62 s on 4 vCPUs (Intel Xeon 6975P-C).", "r²SCAN single point, 18 runs (12 atoms, 441 k-points, light settings): from 17 s to 45 s (spin-polarised) on 4 vCPUs (AMD EPYC), summing to 10 min.", "r²SCAN single point, 21 runs (spin-polarised): from 16 s (12 atoms, 512 k-points, light settings) to 99 s (24 atoms, 256 k-points, light settings) on 16 vCPUs (AMD EPYC), summing to 11 min.", "r²SCAN single point, 4 runs (24 atoms, 256 k-points, spin-polarised, light settings): 2.5 to 5.1 min each on 16 vCPUs (AMD EPYC), summing to 13 min.", "r²SCAN single point, 4 runs (spin-polarised, light settings): from 22 min (24 atoms, 256 k-points) to 49 min (48 atoms, 128 k-points) on 32 vCPUs, summing to 2.1 h.", "r²SCAN single point, with its SCF unconverged, 4 runs (spin-polarised, light settings): from 4.0 min (24 atoms, 256 k-points) to 11 min (48 atoms, 128 k-points) on 16 vCPUs (AMD EPYC), summing to 24 min.", "r²SCAN relaxation (24 atoms, 154 k-points, spin-polarised, 6 steps): 65 s on 16 vCPUs (AMD EPYC).", "r²SCAN single point with band energies (12 atoms, 800 k-points, bands at 185 k-points, spin-polarised): 4 s on one H100 GPU.", "Together these used 80 vCPU-hours and 4 s of an H100."]}}